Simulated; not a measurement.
{"formula": "Ba2ZnWO6", "space_group": "Fm-3m", "property": "relaxed structure and formation energy", "method": {"name": "r²SCAN", "program": "dft", "known_error": "On oxides and halides in our tests, it missed measured formation enthalpies by 0.07 eV per atom and volumes by 1% on average. Its competing phases and elements may have used one too. Put on one zero, their energies agreed within 0.13 meV per atom in nine of ten, but about one magnetic run in fifty ended in another state."}, "notes": ["A learned potential took the relaxation's first steps, and DFT finished it. No distortion of lower symmetry was looked for, except any that an order of spins or orbitals brings, so the crystal may be unstable against one.", "The values with spin–orbit coupling rest on a further run, with no atom moved. All the others leave it out.", "The hull is built from a list of measured and predicted phases of these elements, in the same method. Most of those were relaxed by a learned potential and then loosely by DFT, which in a few left the potential's cell as it was.", "In our tests the cohesive energies of 22 transition metals missed by 0.4 eV per atom on average, and a compound carries its elements' errors in proportion.", "The formation energy is relative to bcc Ba, hcp Zn, bcc W and O₂ molecules.", "Our list of phases has no other structure of this formula, so none was compared.", "In a wide-gap oxide of Ti, V, Nb, Ta, Mo or W, the gap in r²SCAN is typically 0 to 15% below the measured edge of absorption, by our tests."], "values": {"formation_energy_eV_per_atom": -2.705, "energy_above_hull_meV_per_atom": 0, "cohesive_energy_eV_per_atom": 5.76, "band_gap_eV": 3.43, "gap_is_direct": false, "least_direct_gap_eV": 3.54, "density_g_per_cm3": 7.67, "volume_Å3_per_atom": 13.42, "magnetic_order": "none", "formation_energy_with_spin_orbit_eV_per_atom": -2.699, "band_gap_with_spin_orbit_eV": 3.35, "least_direct_gap_with_spin_orbit_eV": 3.52, "dimensions_of_bonding": 3, "is_polar": false, "nearest_neighbours_Å": {"W–O": 1.93, "Zn–O": 2.14, "Ba–O": 2.87}, "neighbours": {"Ba": "12 O at 2.87 Å [BaO₁₂ cuboctahedron]", "Zn": "6 O at 2.14 Å [ZnO₆ octahedron]", "W": "6 O at 1.93 Å [WO₆ octahedron]", "O": "1 W at 1.93 Å, 1 Zn at 2.14 Å (W–O–Zn 180°) and 4 Ba at 2.87 Å"}, "shortest_distances_of_other_pairs_Å": {"Ba–Zn": 3.52, "Ba–W": 3.52}, "lowest_mixture_of_other_formulas": [{"formula": "Ba2WO5", "space_group": "Pnma", "share_of_atoms": 0.8, "formation_energy_eV_per_atom": -2.951, "structure_is_from": "the Materials Project"}, {"formula": "ZnO", "space_group": "P6_3mc", "share_of_atoms": 0.2, "formation_energy_eV_per_atom": -1.636, "structure_is_from": "the Materials Project"}], "energy_above_that_mixture_meV_per_atom": -17}, "measured": ["The measured highest zone-centre phonon that isn't an LO mode is 822 cm⁻¹ (quoted by Andrews et al., Dalton Transactions, 2015).", "Measured: volume 13.37 Å³/atom (diffraction)."], "structure": {"cell": {"a": 8.126}, "sites": [["Ba", "8c", 0.25, 0.25, 0.25], ["Zn", "4a", 0, 0, 0], ["W", "4b", 0.5, 0.5, 0.5], ["O", "24e", 0.2627, 0, 0]], "relaxed_in": "r²SCAN", "before_relaxation": {"source": "a calculated one from the Materials Project", "space_group": "Fm-3m", "cell": {"a": 8.261}, "sites": [["Ba", "8c", 0.25, 0.25, 0.25], ["Zn", "4a", 0, 0, 0], ["W", "4b", 0.5, 0.5, 0.5], ["O", "24e", 0.2623, 0, 0]]}}, "notes_on_the_results": {"notes": ["Through its 12 O, Ba shares faces with 6 Ba, 4 Zn and 4 W, and corners with 12 Ba. Through its 6 O, Zn shares faces with 8 Ba, and corners with 6 W. Through its 6 O, W shares faces with 8 Ba, and corners with 6 Zn.", "The relaxed crystal is itself among the listed phases, one from the Materials Project, and the Materials Project or the COD lists a sample in its space group.", "No moments survive from a start with parallel spins.", "The band gap is indirect, from a point near k = (0.44, 0.44, 0.05) to X. The least direct gap lies at X. Here k is in the reciprocal axes of the conventional cell."]}, "run_times": {"relaxation_and_ground_state": ["r²SCAN single point, 3 runs (10 atoms): from 6 s (7×7×7 k-mesh) to 7 s (4×4×4 k-mesh) on 4 vCPUs, summing to 20 s.", "r²SCAN relaxation (10 atoms, 4×4×4 k-mesh, 4 steps): 5 s on 4 vCPUs (Intel Xeon 6975P-C).", "r²SCAN single point with band energies, 3 runs (10 atoms, 4×4×4 k-mesh): from 6 s (bands at 17 k-points) to 10 s (bands at 34 k-points) on 4 vCPUs (AMD EPYC), summing to 24 s.", "r²SCAN+SOC single point with band energies (10 atoms, 4×4×4 k-mesh, bands at 8 k-points): 14 s on 4 vCPUs (AMD EPYC).", "Together these used 4.2 vCPU-minutes."]}}